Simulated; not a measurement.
{"formula": "CoPtB", "space_group": "Fdd2", "property": "a calculation that gave no result", "of": {"calculation": "magnetocrystalline anisotropy", "settings": {"functional": "r2SCAN", "self-consistent": false}}, "method": {"name": "magnetocrystalline anisotropy, for the crystal as relaxed in r²SCAN", "program": "dft"}, "notes": ["The remaining notes are on the crystal's structure and ground state.", "r²SCAN puts the magnetic metals Cr, Fe and Co too low in energy beside many of their compounds, so one that has been made can seem unstable, most of all where that element is among its competing phases.", "r²SCAN can give a metal moments that are too large, or that the real one lacks, and can choose the wrong order."], "structure": {"cell": {"a": 8.4, "b": 9.861, "c": 6.357}, "sites": [["Co", "16b", 0.0189, 0.1257, 0], ["Pt", "16b", 0.0705, 0.1255, 0.5747], ["B", "16b", 0.0607, 0.2303, 0.2741]], "relaxed_in": "r²SCAN", "starting_structure": "a guess, made by putting other elements into a structure that a learned potential had relaxed, and scaling its cell"}, "ground_state": {"method": "r²SCAN", "program": "dft", "energy_above_hull_meV_per_atom": 111, "magnetic_order": "ferromagnetic"}, "notes_on_the_results": {"notes": ["The anisotropy is not settled, since the spins' response to spin–orbit coupling comes out unstable. An unstable response may be the method's fault, or the calculated collinear order may be no minimum."]}, "run_times": {"this_calculation": ["r²SCAN single point with force-theorem magnetic anisotropy, stopped by an error, 3 runs (12 atoms, 7×7×7 k-mesh, spin-polarised): 62 s to 2.0 min each on 16 vCPUs (AMD EPYC), summing to 4.4 min."]}}